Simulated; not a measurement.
{"formula": "TaO2", "space_group": "P4_2/mnm", "property": "surface energy and work function", "of": {"face": "(1 0 0)", "termination": "O, with Ta at 1.07 Å beneath it as cut"}, "method": {"name": "r²SCAN on a slab", "program": "dft", "known_error": "In our r²SCAN tests, work functions were 0.2 eV too low on average and up to 0.7 (37 faces of 16 crystals), and five elements' mean surface energies within 21% of measurement; compounds' are untested."}, "notes": ["The surface stress is rough: in our test on one face of a metal, it went from 0.8 to 1.9 N/m with the mesh and the thickness.", "The cut breaks 14.1 Ta–O (2.00 Å) bonds per nm², for the two new faces together.", "The slab is bare and stoichiometric. A learned potential (PET-OMat) chose its cut and starting positions, from which r²SCAN relaxed it. A reconstruction may have been missed, and no other thickness was tried.", "The values leave out spin–orbit coupling.", "The remaining notes are on the crystal's structure and ground state.", "A real form can lie above another if it is made at high pressure or temperature. DFT can also misrank two forms, as r²SCAN puts rutile above anatase, and hcp Co above bcc."], "caution": "Some of these results are doubtful; see the notes after them.", "structure": {"cell": {"a": 4.963, "c": 2.852}, "sites": [["Ta", "2a", 0, 0, 0], ["O", "4f", 0.2849, 0.2849, 0]], "relaxed_in": "r²SCAN", "starting_structure": "a calculated one from the Materials Project", "slab": {"atoms": 18, "thickness_A": 14.9, "surface_cell": {"a": 2.85, "b": 4.96, "gamma": 90.0}}}, "values": {"surface_energy_J_per_m2": 1.58, "work_function_eV": 4.42, "tensile_surface_stress_averaged_over_directions_N_per_m": -2.0, "outer_atoms_move_out_from_slab_middle_A": {"O": 0.07}}, "ground_state": {"method": "r²SCAN", "program": "dft", "energy_above_hull_meV_per_atom": 84, "magnetic_order": "none"}, "notes_on_the_results": {"notes": ["The final run, on a finer mesh than the relaxation's, leaves forces of up to 0.11 eV/Å, so the moves are rough.", "The remaining notes are on the crystal's structure and ground state.", "Another structure of this formula, in space group I4_1/a, lies 44 meV per atom below the crystal."]}, "run_times": {"this_property": ["The learned potential PET-OMat, first guess at the structure, which DFT may not use (6 atoms): 10 s on 4 vCPUs (Intel Xeon).", "The learned potential PET-OMat, screening and relaxations of candidate slabs, 3 runs (at most 112 atoms): from 48 s (1 face) to 3.5 min (11 faces) on 16 vCPUs (Intel Xeon), summing to 5.6 min.", "r²SCAN relaxation in a fixed cell, 4 runs (cell with vacuum): from 98 s (30 atoms, 64 k-points, 5 steps) to 5.0 min (60 atoms, 36 k-points, 6 steps) on 16 vCPUs, summing to 11 min.", "r²SCAN single point, 5 runs: from 12 s (12 atoms, 1,472 k-points) to 2.3 min (60 atoms, 64 k-points, cell with vacuum) on 16 vCPUs, summing to 3.8 min.", "r²SCAN single point, 3 runs (6 atoms): from 7 s (2,783 k-points) to 18 s (2,888 k-points) on 4 vCPUs (AMD EPYC), summing to 37 s.", "Together these used 5.4 vCPU-hours.", "These runs were for 4 cuts of its faces together."]}}